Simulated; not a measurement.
{"fragment": "CH3C(CH3)NCCH2", "formula": "C5H8N", "face": "NiSi₂(111)", "about": "Part of a network of reactions for the thermal atomic layer deposition of NiSi2 on itself. The slab was cut from the crystal at rev-vdW-DF2's lattice (a = 5.437 Å), and is 10.9 Å thick, with its lowest 50% of atoms held and Si outermost. In rev-vdW-DF2 it had the lowest surface energy of 18 endings of 9 low-index faces that aren't polar, each in its smallest cell, at chemical potentials midway between those of the film's equilibria with its two neighbouring solids. In rev-vdW-DF2's tests of this slab with Cl, CO and an adatom, a finer k-mesh than the energies' moved an energy of adsorption by up to 0.02 eV (2.5%), a wider cell (where the site was the same) by 0.009 eV (1.1%), and more held layers by 0.01 eV (1.2%), where the percentages are of those energies' mean size.", "method": "Plane-wave PAW DFT. rev-vdW-DF2 made the structures and vibrations, from starts that learned potentials proposed, and r²SCAN+rVV10, optB88-vdW and RPBE are single points on those structures. optB88-vdW is close kin to rev-vdW-DF2, so their agreement shows little, and RPBE has no dispersion, so it binds large fragments too weakly. A star marks what is adsorbed. Each fragment is alone in its cell on a clean face, where a film that grows is crowded and rough. Energies are electronic, with no zero-point energy unless they say so. The slab is Ni36Si72, with its lowest 54 atoms held, in a cell of 1.15 nm² by 27.5 Å, with a dipole correction. Its k-mesh is 2×2 shifted for structures and 3×3 shifted for energies, which are extrapolated from a Gaussian smearing of 0.2 eV. Each energy had a search for lower electronic states. rev-vdW-DF2's also tested for a magnet, and the other methods have spin only where it found one. Free molecules and solids were relaxed in rev-vdW-DF2 too, in cells and meshes of their own, and each method has one cutoff for them and the slab. Atoms count as bonded within 1.22 times the sum of their covalent radii plus 0.1 Å, and hollows of different stacking aren't told apart. Wavenumbers are with the slab held still, so by the reduced mass the stretch of a bond to one of its atoms is too low, by up to about half where that atom is much the lighter.", "search": "The learned potential PET-MAD relaxed 112 starts, which were made by docking it at random sites. It then tried 96 changes to the lowest. Another learned potential relaxed 144 more starts. DFT relaxed 3 of the proposed structures.", "known_errors": ["Against 9 binding energies of H, O and small molecules on Ru, Rh and Ir, derived from measurements, the mean absolute error was 0.33 eV (29% of the mean size) in rev-vdW-DF2, 0.49 (43%) in r²SCAN+rVV10, 0.33 (29%) in optB88-vdW and 0.29 (25%) in RPBE. In rev-vdW-DF2, all of them were too strong. RPBE's error is mostly that of NH₃ and two alkanes, which it binds too weakly or not at all. In rev-vdW-DF2, 7 differences between them of over 0.2 eV (0.61 on average) were 25% off, and 100% had the right sign. So rev-vdW-DF2 missed our pass mark (0.2 eV and 25%, with differences under 50% off and 85% right in sign). Trends between faces are barely tested. No measured case had a halogen, a precursor or a large ligand, or was on Mo or a compound.", "A random 75 early fragments were searched again, about three times as hard and from another seed. In rev-vdW-DF2 that found a state over 0.1 eV lower (3% of a mean formation energy) in 6 of them, by at most 0.8 eV. The larger ones among them had had about 50 to 65 starts on PET-MAD, where later ones have 112."], "formation_energy_eV": {"reaction": "5 CH4(g) + NH3(g) → CH3C(CH3)NCCH2* + 7.5 H2(g)", "rev-vdW-DF2": 4.71, "r²SCAN+rVV10": 5.25, "optB88-vdW": 4.64, "RPBE": 6.56, "range": "1.92 eV, 36% of their mean size (0.61 eV without RPBE)", "signs": "agree"}, "in_rev-vdW-DF2": {"bonded": "C to 1 Si; C to 1 Ni and 1 Si; N to 1 Si", "bonds_to_the_slab_Å": {"C1–Si(s)": [1.96], "C4–Si(s)": [1.94], "C4–Ni(s)": [2.04], "N5–Si(s)": [1.89]}, "own_bonds_Å": {"C1–C4": 1.52, "C4–N5": 1.46, "N5–C6": 1.31, "C6–C7": 1.49, "C6–C11": 1.49}, "bader_charge_e": -1.5, "bader_charges_e": {"C1": -0.56, "C4": -0.44, "N5": -1.4, "C6": 0.6, "C7": 0.0, "C11": 0.02}, "work_function_eV": {"clean": 4.74, "with_it": 3.46}, "d_band_centre_of_the_bonded_atoms_when_clean_eV": -2.67, "largest_move_of_a_slab_atom_Å": 0.23, "poses_and_their_eV_above_it_on_the_structures_mesh": [["C to 1 Si; C to 1 Ni and 1 Si; N to 1 Si", 0.0], ["C to 1 Si; C to 1 Ni and 1 Si; N to 1 Si", 0.02], ["C to 1 Si (×2); C to 1 Ni", 0.27]], "structure_Å": "C1 0.00 0.00 1.63; H2 0.72 0.17 2.44; H3 -1.01 0.28 1.98; C4 0.08 -1.40 1.05; N5 1.24 -2.17 1.48; C6 1.42 -2.66 2.68; C7 2.70 -3.35 2.98; H8 3.56 -2.88 2.47; H9 2.89 -3.39 4.06; H10 2.65 -4.39 2.61; C11 0.35 -2.57 3.71; H12 0.55 -1.73 4.40; H13 0.34 -3.49 4.32; H14 -0.63 -2.41 3.26; Si(s) 0.38 1.02 -0.01; Ni(s) 0.43 -1.18 -0.95; Si(s) -1.40 -2.26 0.12; Si(s) 2.29 -2.32 -0.08"}, "run_times": ["a search for a fragment's poses with the learned potential PET-MAD (122 atoms): 808 s on 16 vCPUs (AMD EPYC).", "relaxations with a learned potential, and not DFT (122 atoms): 33 s on one shared H100.", "rev-vdW-DF2 relaxation of a slab, 4 runs (108 to 122 atoms): 33 to 747 s each on 16 vCPUs (AMD EPYC, Intel Xeon).", "rev-vdW-DF2 single point on a slab, with a search for lower electronic states, 3 runs (108 to 122 atoms): 26 to 305 s each on 16 vCPUs (AMD EPYC).", "r²SCAN+rVV10 single point on a slab, with a search for lower electronic states, 2 runs (108 to 122 atoms): 128 to 543 s each on 16 vCPUs (AMD EPYC, Intel Xeon).", "optB88-vdW single point on a slab, with a search for lower electronic states, 2 runs (108 to 122 atoms): 47 to 53 s each on 16 vCPUs (AMD EPYC).", "RPBE single point on a slab, with a search for lower electronic states, 2 runs (108 to 122 atoms): 45 to 190 s each on 16 vCPUs (AMD EPYC, Intel Xeon).", "rev-vdW-DF2 force constants of an adsorbate by finite differences in the DFT code, 3 runs (122 atoms): 537 to 848 s each on 16 vCPUs (AMD EPYC, Intel Xeon)."]}